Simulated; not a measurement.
{"formula": "K2PoTeO6", "space_group": "Fm-3m", "property": "spin–orbit splittings at the band edges", "method": {"name": "r²SCAN with spin–orbit coupling", "program": "dft", "known_error": "In our tests on 11 semiconductors with no atom heavier than tellurium, r²SCAN's split-off energies were typically 5% under the measured ones (in Carrier and Wei, arXiv:cond-mat/0403409), while its gaps are usually too narrow, and its spin splittings have had only one test against measurement (Sakano et al., arXiv:1205.3005)."}, "notes": ["The bands, and so the gap, were made self-consistent with spin–orbit coupling, with no atom moved.", "The crystal has an inversion, which with time reversal keeps every level twofold, so no band's spins are split.", "The remaining notes are on the crystal's structure and ground state.", "Nearly all the compounds of Po from which the hull is built are copies of like elements' compounds, so a missing competing phase is likelier than usual.", "Without spin–orbit coupling, the gap in r²SCAN of a compound of Pb, Bi or Po can be far wider than the real one, as it is in PbTe and Bi₂Te₃.", "With spin–orbit coupling a gap in r²SCAN is usually too narrow, so it needn't be nearer the real one than the gap without."], "structure": {"cell": {"a": 8.269}, "sites": [["K", "8c", 0.25, 0.25, 0.25], ["Po", "4a", 0, 0, 0], ["Te", "4b", 0.5, 0.5, 0.5], ["O", "24e", 0.2661, 0, 0]], "relaxed_in": "r²SCAN", "starting_structure": "a guess, made by putting other elements into another crystal's structure, with its cell estimated from like compounds, by learned potentials and a fit to DFT's volumes"}, "values": {"r²SCAN_gap_without_the_coupling_eV": 1.55, "r²SCAN_gap_with_the_coupling_eV": 1.27, "valence_top_at": "X", "conduction_bottom_at": "L", "valence_spin_splitting_meV": 0, "valence_spin_splitting_coefficient_α_eV_Å": 0, "conduction_spin_splitting_meV": 0, "conduction_spin_splitting_coefficient_α_eV_Å": 0}, "ground_state": {"method": "r²SCAN", "program": "dft", "energy_above_hull_meV_per_atom": 0, "magnetic_order": "none"}, "notes_on_the_results": {"notes": ["Without the coupling, neither edge is a threefold level that lies clear of the other bands, so no split-off energy is given."]}, "run_times": {"this_property": ["r²SCAN+SOC single point with band energies (10 atoms, 4×4×4 k-mesh, with a search for the band edges over many further k-points): 54 s on 16 vCPUs (Intel Xeon)."]}}